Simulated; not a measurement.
{"formula": "TiPd12Sn3", "space_group": "P4/mmm", "property": "electric field gradients and quadrupole couplings", "method": {"name": "r²SCAN", "program": "our DFT code", "known_error": "In our tests on 74 crystals, 83 quadrupole couplings of various elements lay typically 10% from the measured ones, and within 25% four times in five, though small ones can be far off."}, "notes": ["The gradients are for atoms at rest. Vzz is the tensor's principal value of largest size. A coupling is the size of eQVzz/h, for the isotope's tabulated quadrupole moment Q (Stone, IAEA, INDC(NDS)-0833, 2021). A site's number counts its element's sites in the structure's order.", "Spin–orbit coupling is left out, which can move the gradients at and beside Sn. In our tests it moved some heavy elements' by next to nothing, and Bi's in Bi₂Se₃ by over half."], "caution": "Some of these results are doubtful; see the notes after them.", "structure": {"cell": {"a": 3.976, "c": 15.886}, "sites": [["Ti", "1a", 0, 0, 0], ["Pd", "1c", 0.5, 0.5, 0], ["Pd", "1d", 0.5, 0.5, 0.5], ["Pd", "2h", 0.5, 0.5, 0.246], ["Pd", "4i", 0, 0.5, 0.1179], ["Pd", "4i", 0, 0.5, 0.373], ["Sn", "1b", 0, 0, 0.5], ["Sn", "2g", 0, 0, 0.2473]], "relaxed_in": "r²SCAN", "starting_structure": "a calculated one from the Alexandria database"}, "values": {"sites": {"Ti": {"Vzz_1e21_V_per_m2": 0.62, "asymmetry": 0.0, "Vzz_axis": "along c", "isotope": "49Ti", "quadrupole_coupling_size_MHz": 3.68, "highest_NQR_line_MHz": 0.788}, "Pd1": {"Vzz_1e21_V_per_m2": -7.89, "asymmetry": 0.0, "isotope": "105Pd", "quadrupole_coupling_size_MHz": 126, "highest_NQR_line_MHz": 37.8}, "Pd2": {"Vzz_1e21_V_per_m2": -8.21, "asymmetry": 0.0, "isotope": "105Pd", "quadrupole_coupling_size_MHz": 131, "highest_NQR_line_MHz": 39.3}, "Pd3": {"Vzz_1e21_V_per_m2": -8.5, "asymmetry": 0.0, "isotope": "105Pd", "quadrupole_coupling_size_MHz": 136, "highest_NQR_line_MHz": 40.7}, "Pd4": {"Vzz_1e21_V_per_m2": -8.75, "asymmetry": 0.21, "isotope": "105Pd", "quadrupole_coupling_size_MHz": 140, "highest_NQR_line_MHz": 41.6}, "Pd5": {"Vzz_1e21_V_per_m2": -8.66, "asymmetry": 0.06, "isotope": "105Pd", "quadrupole_coupling_size_MHz": 138, "highest_NQR_line_MHz": 41.5}, "Sn1": {"Vzz_1e21_V_per_m2": 0.14, "asymmetry": 0.0}, "Sn2": {"Vzz_1e21_V_per_m2": 0.53, "asymmetry": 0.0}}}, "ground_state": {"method": "r²SCAN", "program": "our DFT code", "energy_above_hull_meV_per_atom": 0, "magnetic_order": "none"}, "notes_on_the_results": {"notes": ["The gradient at Pd1, Pd2, Pd3, Pd4 and Pd5 is what is left of large parts that cancel. In our repeats of gradients over 0.3 × 10²¹ V/m² that passed our other checks, our DFT code's and VASP's sizes differed by over a quarter at 3 of 36 sites of Pd and 12 of 55 of Pt.", "At Pd1, Pd2, Pd3, Pd4, Pd5, Sn1 and Sn2, a coarser mesh of k-points may change the gradient by up to a quarter, or by 0.04 × 10²¹ V/m² where it is small."]}, "run_times": {"this_property": ["Our DFT code, r²SCAN single point with electric field gradients (16 atoms, 768 k-points): 16 s on 16 vCPUs (AMD EPYC).", "Our DFT code, r²SCAN single point with electric field gradients (16 atoms, 392 k-points): 36 s on 4 vCPUs (AMD EPYC).", "Together these used 6.7 vCPU-minutes."]}}